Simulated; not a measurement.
{"formula": "Ca2NiTeO6", "space_group": "P2_1/c", "property": "band gap and magnetic moments under pressure", "method": {"name": "r²SCAN+U (U = 2.4 eV on Ni), from cells of slightly less and more volume with the shape and atoms relaxed, at 0 K", "program": "dft", "known_error": "In our tests of r²SCAN on nine mostly stiff crystals without moments, the gap's dE/d ln V was on average 1.0 eV from the measured one and its dE/dP 7 meV per GPa, though a soft crystal's error per GPa can be many times that, and those tests say nothing of a magnet's slopes."}, "notes": ["The slopes leave out spin–orbit coupling, which can change them.", "The remaining notes are on the crystal's structure and ground state.", "In our tests on oxides of divalent Mn or Ni, the gap in r²SCAN with a U was mostly too narrow, by up to 1.8 eV.", "r²SCAN+U can choose the wrong magnetic order, or give one to a crystal that really has none."], "values": {"gap_slope_with_pressure_meV_per_GPa": 28.8, "gap_slope_with_log_volume_eV": -4.34, "least_direct_gap_slope_with_log_volume_eV": -4.34, "log_moment_slope_with_log_volume": 0.01, "hydrostatic_bulk_modulus_GPa": 151}, "structure": {"cell": {"a": 5.419, "b": 5.567, "c": 9.386, "beta": 124.83}, "sites": [["Ca", "4e", 0.2349, 0.0532, 0.7483], ["Ni", "2a", 0, 0, 0], ["Te", "2d", 0.5, 0, 0.5], ["O", "4e", 0.1667, 0.1936, 0.4546], ["O", "4e", 0.2595, 0.7154, 0.4491], ["O", "4e", 0.353, 0.0306, 0.2595]], "relaxed_in": "r²SCAN+U (U = 2.4 eV on Ni)", "starting_structure": "a calculated one from the Alexandria database"}, "ground_state": {"method": "r²SCAN+U", "program": "dft", "energy_above_hull_meV_per_atom": 0, "band_gap_eV": 3.28, "band_gap_with_spin_orbit_eV": 3.28, "magnetic_order": "antiferromagnetic"}, "notes_on_the_results": {"notes": ["With 2% less and more volume (steps of 0.02 in ln V), and the shape and atoms relaxed, in the same magnetic order, the pressure changes by +3.16 and −2.87 GPa, which is a bulk modulus of 151 GPa. Each 1% of volume changes a by 0.33%, b by 0.32% and c by 0.36%, and the angles too.", "The r²SCAN+U gap changes by +85 meV when squeezed and by −89 meV when stretched, so dE/d ln V is −4.34 eV and dE/dP is 28.8 meV per GPa.", "The gap stays direct, so the least direct gap has nearly the same slope.", "The integral of the spin density's size, which is 0.20 μB per atom, changes by −0.01% when squeezed and by +0.01% when stretched, so d ln m/d ln V is 0.01."]}, "run_times": {"this_property": ["r²SCAN+U relaxation in a fixed cell, 9 runs (40 atoms, 96 k-points, spin-polarised): from 1.9 min (1 step) to 3.6 min (4 steps) on 16 vCPUs (AMD EPYC), summing to 27 min.", "r²SCAN+U single point with band energies, 3 runs (40 atoms, 96 k-points, spin-polarised): from 77 s (bands at 44 k-points) to 79 s (bands at 55 k-points) on 16 vCPUs (AMD EPYC), summing to 3.9 min.", "Together these used 8.2 vCPU-hours."]}}